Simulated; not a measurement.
{"formula": "Zr2TaTe6", "space_group": "C2/m", "property": "Bader charges", "method": {"name": "r²SCAN+rVV10, with Bader's analysis of the density", "program": "our DFT code", "known_error": "In our tests on over 100 crystals, our DFT code's and VASP's mean charges of an element differed by 0.01 e in the median, and by about 0.3 e at most, in perchlorates, where our DFT code's match a calculation with all the electrons."}, "notes": ["Sites are numbered by element in the order of the structure's list, and are given only where an element's atoms differ by 0.05 e or more.", "A Bader charge is not an oxidation state: in a salt it's usually smaller, and in an alloy it also counts how the atoms share the space.", "Our own script averages the atoms' charges, and gives any maximum of the density on a bond between two like atoms of a non-metal or metalloid to those atoms.", "Electrons between the atoms, as in an electride, count as an atom's unless the density has a maximum there.", "The values leave out spin–orbit coupling."], "structure": {"cell": {"a": 15.186, "b": 3.877, "c": 9.548, "beta": 108.9}, "sites": [["Zr", "4i", 0.3343, 0, 0.6683], ["Ta", "2a", 0, 0, 0], ["Te", "4i", 0.02, 0, 0.3032], ["Te", "4i", 0.311, 0, 0.3547], ["Te", "4i", 0.3619, 0, 0.9819]], "relaxed_in": "r²SCAN+rVV10", "starting_structure": "a calculated one from the Alexandria database"}, "values": {"mean_charges_e": {"Zr": 1.7, "Ta": 1.39, "Te": -0.8}, "charges_of_unlike_sites_e": {"Te1": -0.79, "Te2": -0.88, "Te3": -0.73}, "mean_basin_volumes_Å3": {"Zr": 14.9, "Ta": 16.2, "Te": 36.7}}, "ground_state": {"method": "r²SCAN+rVV10", "program": "our DFT code", "energy_above_hull_meV_per_atom": 29, "magnetic_order": "none"}, "run_times": {"this_property": ["Our DFT code, r²SCAN+rVV10 single point with Bader charges (9 atoms, 392 k-points): 21 s on 16 vCPUs (AMD EPYC)."]}}